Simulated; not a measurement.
{"formula": "Mg3Zn2Ga9", "space_group": "Immm", "property": "plasma frequency and Fermi velocity", "method": {"name": "r²SCAN", "program": "The DFT code and BoltzTraP2 26.3.1", "known_error": "In our tests on 28 metals, its plasma frequencies missed the measured ones by 13% in the median and were mostly too high, most of all in the magnets Fe and FeSn, at 1.7 and 2.6 times the measured."}, "notes": ["BoltzTraP2 interpolated the bands from 2615 irreducible k-points. The sums over the Fermi surface are at 300 K, without spin–orbit coupling. The plasma frequency is Drude's, unscreened. All electrons are taken to have one mean free path λ, which isn't calculated. Correlations that make electrons heavier are left out."], "values": {"plasma_frequency_eV": 6.34, "rms_fermi_velocity_1e5_m_per_s": 9.4, "resistivity_times_mean_free_path_1e-16_ohm_m2": 12.3, "lowest_plasma_frequency_eV": 5.42, "highest_plasma_frequency_eV": 7.08, "resistivity_times_mean_free_path_along_best_axis_1e-16_ohm_m2": 10.1, "resistivity_times_mean_free_path_along_worst_axis_1e-16_ohm_m2": 15.5}, "structure": {"cell": {"a": 4.07, "b": 10.196, "c": 11.987}, "sites": [["Mg", "2a", 0, 0, 0], ["Mg", "4i", 0, 0, 0.3049], ["Zn", "4h", 0, 0.1871, 0.5], ["Ga", "2d", 0.5, 0, 0.5], ["Ga", "8l", 0, 0.2889, 0.1454], ["Ga", "8l", 0, 0.3762, 0.3496]], "relaxed_in": "r²SCAN", "starting_structure": "a calculated one from the Alexandria database"}, "ground_state": {"method": "r²SCAN", "program": "dft", "energy_above_hull_meV_per_atom": 64, "magnetic_order": "none"}, "notes_on_the_results": {"notes": ["The plasma frequency is 7.08 eV along a, 6.42 along b and 5.42 along c, with a root mean square of 6.34. On their own k-mesh, these sums have 0.31 states per eV and atom at the Fermi level.", "The resistivity times λ is 10.1 × 10⁻¹⁶ Ω m² along a, 12.5 along b and 15.5 along c, with a harmonic mean of 12.3."]}, "run_times": {"this_property": ["r²SCAN single point with band energies, 10 runs (14 atoms, 192 k-points): from 9 s (bands at 60 k-points) to 68 s (bands at 1,308 k-points) on 16 vCPUs (AMD EPYC), summing to 5.4 min.", "BoltzTraP2, band interpolation and Boltzmann transport, 5 runs (14 atoms, 7 bands): from 13 s (60 irreducible k-points) to 61 s (2,615 irreducible k-points) on 4 vCPUs (AMD EPYC), summing to 2.0 min.", "Together these used 94 vCPU-minutes."]}}